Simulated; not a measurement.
{"formula": "Rb2CdGaSb2", "space_group": "Ibam", "property": "orbital make-up of the electronic states", "method": {"name": "r²SCAN+rVV10, with Löwdin's projections of the states", "program": "our DFT code", "known_error": "In our tests on 61 crystals, our DFT code and VASP agreed within 0.05 eV on a centre and 1 point on a share nine times in ten, but another choice of orbitals often changes a share by 10 to 60% of itself, and typically moves a centre by 0.1 eV, or by 0.3 for an early metal's d and 0.7 for a metal's p."}, "notes": ["Our DFT code projects the states on free atoms' orbitals, made orthogonal by Löwdin's method, and our own script averages over energy, so counts and shares are approximate.", "A shell's centre is the mean energy of the middle 80% of its filled states, over all its element's atoms, and its marks are the means around their 10% and 90% points. Its count includes its share of the bonds, so a formally empty shell has one too.", "In our tests against measurement (in arXiv:1505.05245 and arXiv:2007.11150), r²SCAN put the d states of Zn and Cd 1.6 to 3.2 eV too high.", "Energies are from the Fermi level, and states are counted down to −17 eV. A shell may have gaps between its marks, so its centre is a mean and needn't be a level. Weight in a distant band can pull a mark far out, and the centre too.", "Densities of states are of both spins, and are converged to about 5%, except beside narrow peaks and in dips. Those at the Fermi level are averaged over about 0.1 eV, so beside a steep edge they take in its tail.", "The empty d shell of Rb isn't projected on, though those of Ca, Sr and Ba are. So the other atoms' figures take in part of that weight, and can read up to about a fifth higher than they would beside one of those three.", "The rest of the states lies in shells that aren't named, such as most elements' outer s, or in no orbital, as between the atoms. Most metals' empty p shells aren't projected on, so their neighbours' counts and shares take in part of that weight.", "These states are calculated without spin–orbit coupling, which would split Rb 4p and Sb 5p."], "structure": {"cell": {"a": 7.08, "b": 16.102, "c": 7.05}, "sites": [["Rb", "8j", 0.2484, 0.1677, 0], ["Cd", "4a", 0, 0, 0.25], ["Ga", "4b", 0.5, 0, 0.25], ["Sb", "8j", 0.2392, 0.4067, 0]], "relaxed_in": "r²SCAN+rVV10", "starting_structure": "a calculated one from the Alexandria database"}, "values": {"filled_shells": {"Rb 4p": {"electrons_per_atom": 6.0, "centre_eV": -12.79, "lower_mark_eV": -12.9, "upper_mark_eV": -12.7}, "Cd 4d": {"electrons_per_atom": 10.0, "centre_eV": -9.36, "lower_mark_eV": -10.0, "upper_mark_eV": -8.9}, "Ga 4s": {"electrons_per_atom": 1.5, "centre_eV": -5.75, "lower_mark_eV": -10.2, "upper_mark_eV": -0.7}, "Ga 4p": {"electrons_per_atom": 1.9, "centre_eV": null, "lower_mark_eV": null, "upper_mark_eV": -1.8}, "Sb 5s": {"electrons_per_atom": 1.7, "centre_eV": -9.36, "lower_mark_eV": -10.6, "upper_mark_eV": -5.5}, "Sb 5p": {"electrons_per_atom": 4.1, "centre_eV": -2.55, "lower_mark_eV": -5.5, "upper_mark_eV": -1.2}}, "states_at_the_fermi_level_per_eV_per_atom": 0.11, "mean_states_per_eV_per_atom_in_ranges_from_the_fermi_level": {"−1.5 to 0 eV": 0.28, "−0.3 to 0 eV": 0.12, "0 to 0.3 eV": 0.1, "0 to 1.5 eV": 0.3}, "shares_at_the_fermi_level_percent": {"Sb 5p": 38, "Ga 4s": 31, "Ga 4p": 8, "Sb 5s": 1, "the rest": 21}, "states_at_the_fermi_level_per_eV_per_atom_of_its_element": {"Cd 4d": 0.002, "Ga 4s": 0.2, "Ga 4p": 0.05, "Sb 5s": 0.005, "Sb 5p": 0.12}}, "ground_state": {"method": "r²SCAN+rVV10", "program": "our DFT code", "energy_above_hull_meV_per_atom": 26, "magnetic_order": "none"}, "notes_on_the_results": {"notes": ["Part of Ga 4p lies far down, among the s bands, which pull its lower mark down to −10.3 eV, and can pull its centre too, which comes out at −4.46 eV, so neither is given as a value.", "Within 1.5 eV of the Fermi level the density of states, per eV and atom and averaged over about 0.1 eV, is highest (0.68) at −1.40 eV. Within 1.5 eV of the Fermi level it is lowest (0.10) at +0.20 eV."]}, "run_times": {"this_property": ["Our DFT code, r²SCAN+rVV10 single point with density of states (12 atoms, 6×6×6 k-mesh, 10×10×10 k-mesh for the density of states): 87 s on 16 vCPUs (Intel Xeon)."]}}